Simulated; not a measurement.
{"title": "Diffusion of Y through IrO₂, by Ir vacancies", "series": ["Guests in IrO₂, on the Ir site", "Y in conducting borides, oxides and phosphides, on a metal's site"], "method": "Plane-wave PAW DFT in our DFT code, in a neutral periodic cell of the ideal crystal, of fixed size, at 0 K, with no zero-point energy or spin–orbit coupling. The learned potential PET-MAD-S 1.6 proposed starting structures, and gives none of the values. r²SCAN relaxed them with quicker settings: a 2×2×2 k-mesh, a smearing of 0.2 eV, coarser grids, larger cores for a host's late metals, and plane waves that fade out around 390 eV. r²SCAN's energies are single points at those structures, on a 5×5×5 mesh (interpolated from a coarser one) with that cutoff at 570 eV and a search for lower electronic and magnetic states, and are extrapolated from a smearing of 0.1 eV to none. PBEsol, RPBE and optB86b-vdW gave single points on the coarse mesh, with spin only where r²SCAN has moments and with those structures stretched to each one's own lattice, and take r²SCAN's correction for the mesh.", "search": "The potential found 18 forms and tried 106 paths between them. r²SCAN then made 19 relaxations, screened the saddles that could matter by single points, and made 19 climbing-image elastic bands, from bent starts. No saddle's vibrations were calculated. The search allows one vacancy, within 5.7 Å of the guest, and at most one host atom on a wrong site, so it leaves out clusters of vacancies. This is diffusion through the perfect lattice, while in a real film grain boundaries are often much faster.", "definitions": "The migration barrier is the highest saddle of the lowest path found on which the guest can travel without end, over the defect's lowest form. The pair has to travel as a whole, so the vacancy must also get round the guest, or leave it and come back. A binding energy is positive where the two attract. The activation energies are the highest saddle over the lone guest on its site, with and without the cost of making the vacancy, and hold at low temperature while few guests are paired. But where a vacancy costs less than the binding energy, most guests on these sites are paired in equilibrium, so the one with equilibrium vacancies counts from the pair, and equals the migration barrier. Clusters aren't allowed for. A guest that prefers another sort of site has to pay that difference too. A removed host atom goes to a reservoir at either of two limits. Each is where the host meets that pure element (face-centred cubic Ir; O₂ gas) or, if that comes first, where the other element's vacancies cost nothing. Each method has its own limits, which are named as in r²SCAN. These are outer bounds, which ignore antisites, the host's other compounds and any that the guest would form. A relaxation volume is by how much the defect would swell the crystal at a fixed shape (which the bulk modulus also assumes), and directions are on the conventional cell's three axes.", "known_errors": "Against measurements, the main method's activation energies with equilibrium vacancies, taken at a pure element's chemical potential or midway between the two and not at these records' narrower limits, were 51% off on average (2.25 eV, and at worst 101% too high, for Mo in MoSi₂) for 10 cases in TiC, ZrC, NbC, NiAl, MoSi₂, TiSi₂, CoSi₂ and TiN, and 9 were too high. That misses our mark for the values. The other functionals erred alike. The cell's size and the search's limits explain a part. The rest, which wasn't tested, is probably that real samples are off stoichiometry, and diffuse by clusters of defects or along boundaries. So diffusion in a real film may be many decades faster. The barrier wasn't checked apart from the other terms. In tests, a final mesh 1.6 times as dense moved 9 barriers by 0.01 eV on average (0.4% of their size, and 0.03 eV at most), and 21 vacancies' formation energies by 0.03 eV on average (1.4% of their size, and 0.13 eV at most). Cells of twice the size moved 14 barriers by 0.09 eV on average (3.0% of their size, and 0.39 eV at most), and 12 vacancies' formation energies by 0.07 eV on average (2.3% of their size, and 0.29 eV at most). VASP in our DFT code's place moved 7 barriers by 0.01 eV on average (0.3% of their size, and 0.02 eV at most), and 4 vacancies' formation energies by 0.01 eV on average (0.3% of their size, and 0.02 eV at most). The search can miss a lower path or form. Of 53 routes that a test searched again, twice as hard and with other potentials, 4 ended with a saddle or a resting form over 0.1 eV lower, and 2 with one that much higher, by up to 23% of the barrier. Binding energies are less sure in proportion. The denser mesh moved 7 of them by 0.03 eV on average (9% of their size, and 0.06 eV at most), and the larger cells moved 10 by 0.04 eV (10%, and 0.14 eV at most).", "doubts": ["Some of these results are doubtful; see the notes after them."], "host": {"name": "IrO₂", "structure": "rutile", "space_group": "P4_2/mnm (136)", "r²SCAN lattice constants, Å": [4.488, 4.488, 3.161], "r²SCAN bulk modulus, GPa": 305, "supercell": "144 sites, at least 12.69 Å from their images", "formation energy, eV per atom": {"r²SCAN": -0.95, "PBEsol": -0.88, "RPBE": -0.61, "optB86b-vdW": -0.95}, "r²SCAN mean Bader charges, e": {"Ir": 1.86, "O": -0.93}, "r²SCAN chemical potentials, in eV from the pure elements'": {"Ir-rich": {"Ir": 0.0, "O": -1.43}, "O-rich": {"Ir": -2.86, "O": 0.0}}}, "values": {"migration barrier, eV": {"r²SCAN": 4.65, "PBEsol": 4.61, "RPBE": 4.03, "optB86b-vdW": 4.5}, "vacancy's formation energy, eV": {"against pure Ir": {"r²SCAN": 3.88, "PBEsol": 2.99, "RPBE": 2.2, "optB86b-vdW": 3.08}, "Ir-rich": {"r²SCAN": 3.88, "PBEsol": 2.99, "RPBE": 2.2, "optB86b-vdW": 3.08}, "O-rich": {"r²SCAN": 1.02, "PBEsol": 0.34, "RPBE": 0.38, "optB86b-vdW": 0.24}}, "activation energy with equilibrium vacancies, eV": {"Ir-rich": {"r²SCAN": 8.15, "PBEsol": 7.23, "RPBE": 6.19, "optB86b-vdW": 7.21}, "O-rich": {"r²SCAN": 5.29, "PBEsol": 4.61, "RPBE": 4.36, "optB86b-vdW": 4.5}}, "binding energy of the lowest pair, eV": {"r²SCAN": 0.38, "PBEsol": 0.37, "RPBE": 0.04, "optB86b-vdW": 0.37}, "activation energy at a fixed concentration of vacancies, eV": {"r²SCAN": 4.27, "PBEsol": 4.24, "RPBE": 3.99, "optB86b-vdW": 4.13}, "r²SCAN binding energy of a pair 5.49 Å apart, partly with the quicker settings, eV": 0.06, "the path's highest hop that moves the guest": {"in which": "the guest moves 2.64 Å", "its top over the lowest pair, eV": {"r²SCAN": 2.93, "PBEsol": 2.84, "RPBE": 2.53, "optB86b-vdW": 2.83}}, "directions": "That barrier is for travel along [0 0 1] or any equivalent. A vacancy that goes further than 5.7 Å from the guest wasn't tried, and might open more directions at that barrier.", "migration barrier in all three dimensions (an upper bound), eV": {"r²SCAN": 5.04, "PBEsol": 4.83, "RPBE": 4.03, "optB86b-vdW": 4.69}, "agreement": "r²SCAN, PBEsol, RPBE and optB86b-vdW put the migration barrier from 4.03 to 4.65 eV, a spread of 13% of r²SCAN's value."}, "rates": {"about": "Each is log₁₀ of a rate in s⁻¹, as ν exp(−E/kT) with that functional's energy. ν is 4.2 THz, the frequency in a sine-shaped well of the limiting hop's r²SCAN height, length and mass. That leaves out the entropy and the number of equivalent hops, which can add two or more decades, and an error of 0.1 eV is 0.75 decades at 400 °C.", "one pair's passages over the highest saddle": {"100 °C": {"r²SCAN": -50.2, "PBEsol": -49.7, "RPBE": -41.8, "optB86b-vdW": -48.2}, "400 °C": {"r²SCAN": -22.2, "PBEsol": -21.9, "RPBE": -17.5, "optB86b-vdW": -21.1}, "800 °C": {"r²SCAN": -9.2, "PBEsol": -9.0, "RPBE": -6.3, "optB86b-vdW": -8.5}}}, "the lowest form, in r²SCAN": {"form": "The guest is on a site of Ir, 0.63 Å from its centre. Empty site: Ir (2.9 Å from the guest).", "guest's nearest atoms' distances, Å": {"O": [2.11, 2.13, 2.16, 2.16, 2.3, 2.56, 2.73, 2.73]}, "guest's Bader charge, e": 2.25, "guest's Bader volume, Å³": 11.6, "guest's moment, μB": 0.02, "relaxation volume, Å³": 3.0, "atoms around the guest (x y z from it, Å)": "O -0.64 0.64 1.90; O -0.51 0.50 -2.01; O 1.90 1.01 -0.21; O -1.01 -1.90 -0.21; O 1.26 -1.26 1.45; O 1.27 -1.27 -1.82; O -0.85 2.58 -0.30; O -2.58 0.85 -0.29; Ir 0.41 -0.41 3.01; Ir -1.86 1.86 -1.81; Ir 0.43 -0.43 -3.40"}, "the highest saddle, in r²SCAN": {"on a hop in which": "an atom of Ir moves 2.35 Å", "that atom's nearest atoms' distances, Å": {"O": [1.78, 1.9, 1.94, 2.09]}, "guest's nearest atoms' distances, Å": {"O": [2.1, 2.13, 2.14, 2.18, 2.24, 2.41]}, "guest's Bader charge, e": 2.26, "guest's Bader volume, Å³": 11.8, "guest's moment, μB": 0.02, "relaxation volume, Å³": 8.0, "atoms around the guest (x y z from it, Å)": "O 1.13 -1.16 1.35; O 1.70 1.23 -0.34; O -1.31 -1.66 -0.33; O -1.01 0.71 1.79; O -0.74 0.70 -2.00; O 1.02 -1.06 -1.91; O -1.20 2.86 -0.34; O -2.97 1.19 -0.37; Ir -2.23 2.15 1.23; Ir 2.49 2.07 1.27; Ir 0.16 -0.21 -3.48; Ir -2.12 -2.46 1.28; O 1.67 1.23 2.81"}, "path": {"about": "Energies here are r²SCAN's with the quicker settings, over form A, which is the lowest with the final ones. These hops can be repeated without end, and each round advances the guest by 3.16 Å along [0 0 1] on average.", "forms": {"A": {"energy, eV": 0.0, "form": "The guest is on a site of Ir, 0.63 Å from its centre. Empty site: Ir (2.9 Å from the guest)."}, "B": {"energy, eV": 3.92, "form": "The guest lies off the sites, 0.92 Å from the nearest. Empty or shared sites: Ir (0.9 Å from the guest), O (1.2 Å from the guest), Ir (2.6 Å from the guest), Ir (4.9 Å from the guest). An atom of O (2.2 Å from the guest) lies off the sites, 1.96 Å from an atom of Ir. An atom of Ir (4.1 Å from the guest) lies off the sites, 1.68 Å from an atom of O."}, "C": {"energy, eV": 0.31, "form": "The guest is on a site of Ir, 0.07 Å from its centre. Empty site: Ir (5.6 Å from the guest)."}, "D": {"energy, eV": 3.16, "form": "The guest is on a site of Ir, 0.33 Å from its centre. Empty or shared sites: Ir (3.1 Å from the guest), Ir (5.8 Å from the guest). An atom of Ir (3.6 Å from the guest) lies off the sites, 1.84 Å from an atom of O."}, "E": {"energy, eV": 0.83, "form": "The guest is on a site of Ir, 0.26 Å from its centre. Empty site: Ir (2.9 Å from the guest)."}}, "hops": [{"from": "A", "to": "A", "in which": "an atom of Ir moves 3.2 Å", "top, eV": 4.79}, {"from": "A", "to": "B", "in which": "an atom of Ir moves 1.07 Å", "top, eV": 3.95}, {"from": "B", "to": "C", "in which": "an atom of Ir moves 1.94 Å", "top, eV": 4.7}, {"from": "C", "to": "D", "in which": "an atom of Ir moves 1.29 Å", "top, eV": 3.83}, {"from": "D", "to": "E", "in which": "an atom of Ir moves 2.35 Å", "top, eV": 4.67}, {"from": "E", "to": "E", "in which": "the guest moves 2.64 Å", "top, eV": 2.94}, {"from": "E", "to": "D", "in which": "an atom of Ir moves 2.35 Å", "top, eV": 4.67}, {"from": "D", "to": "C", "in which": "an atom of Ir moves 1.29 Å", "top, eV": 3.83}, {"from": "C", "to": "B", "in which": "an atom of Ir moves 1.94 Å", "top, eV": 4.7}, {"from": "B", "to": "A", "in which": "an atom of Ir moves 1.07 Å", "top, eV": 3.95}]}, "notes_on_the_results": {"doubts": ["The final run for another saddle fell 0.04 eV into another electronic or magnetic state, and the atoms weren't relaxed again."]}, "run_times": ["r²SCAN relaxation of the perfect supercell, in our DFT code (144 atoms): 59 s on 16 vCPUs (AMD EPYC).", "r²SCAN single points at the full cutoff, on the fine mesh with a search for lower electronic states, and on the coarse mesh, in our DFT code, 2 runs (143 to 144 atoms): 539 to 2,387 s each on 32 vCPUs (AMD EPYC).", "single points in PBEsol, RPBE, optB86b-vdW, in our DFT code, 2 runs (143 to 144 atoms): 159 to 240 s each on 8 vCPUs (AMD EPYC).", "relaxations of a reference crystal or molecule in each functional, in our DFT code, 8 runs (1 to 6 atoms): 8 to 46 s each on 8 vCPUs (AMD EPYC, Intel Xeon).", "a search for forms and paths with the learned potential PET-MAD-S 1.6, which only proposes structures (143 atoms): 3,031 s on 8 vCPUs (AMD EPYC).", "a stretch of the search for the lowest path, which is many r²SCAN relaxations and elastic bands, in our DFT code (143 atoms): 667 s on one H100.", "r²SCAN single points at the full cutoff, on the fine mesh with a search for lower electronic states, and on the coarse mesh, in our DFT code, 9 runs (143 to 144 atoms): 47 to 206 s each on one H100.", "single points in PBEsol, RPBE, optB86b-vdW, in our DFT code, 2 runs (143 to 144 atoms): 12 to 410 s each on one H100.", "a search for single sites' forms with the learned potential PET-MAD-S 1.6, which only proposes structures, 2 runs (143 to 144 atoms): 131 to 1,328 s each on 4 vCPUs (AMD EPYC, Intel Xeon).", "r²SCAN relaxations of one site, in our DFT code, 2 runs (143 to 144 atoms): 71 to 89 s each on 8 vCPUs (AMD EPYC, AMD EPYC 9755)."]}